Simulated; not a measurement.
{"formula": "GdFeC2", "space_group": "Amm2", "property": "Bader charges", "method": {"name": "r²SCAN, with Bader's analysis of the density", "program": "our DFT code", "known_error": "In our tests on over 100 crystals, our DFT code's and VASP's mean charges of an element differed by 0.01 e in the median, and by about 0.3 e at most, in perchlorates, where our DFT code's match a calculation with all the electrons."}, "notes": ["A Bader charge is not an oxidation state: in a salt it's usually smaller, and in an alloy it also counts how the atoms share the space.", "Our own script averages the atoms' charges, and gives any maximum of the density on a bond between two like atoms of a non-metal or metalloid to those atoms.", "Electrons between the atoms, as in an electride, count as an atom's unless the density has a maximum there.", "The remaining notes are on the crystal's structure and ground state.", "A real form can lie above another if it is made at high pressure or temperature. DFT can also misrank two forms, as r²SCAN puts rutile above anatase, and hcp Co above bcc.", "r²SCAN puts the magnetic metals Cr, Fe and Co too low in energy beside many of their compounds, so one that has been made can seem unstable, most of all where that element is among its competing phases.", "r²SCAN can give a metal moments that are too large, or that the real one lacks, and can choose the wrong order."], "caution": "The crystal's structure or ground state is in some doubt; see the notes after the results.", "values": {"mean_charges_e": {"Gd": 1.72, "Fe": 0.42, "C": -1.07}, "mean_basin_volumes_Å3": {"Gd": 15.9, "Fe": 12.6, "C": 11.3}}, "structure": {"cell": {"a": 3.807, "b": 4.535, "c": 5.919}, "sites": [["Gd", "2a", 0, 0, 0], ["Fe", "2b", 0.5, 0, 0.4067], ["C", "4e", 0.5, 0.1553, 0.7169]], "relaxed_in": "r²SCAN", "starting_structure": "a calculated one from the Materials Project"}, "ground_state": {"method": "r²SCAN", "program": "our DFT code", "energy_above_hull_meV_per_atom": 19, "magnetic_order": "antiferromagnetic", "kind_of_order_is_decided_in_this_method": false}, "notes_on_the_results": {"notes": ["The remaining notes are on the crystal's structure and ground state.", "Another structure of this formula, one from our own calculations in space group Cc, lies 14 meV per atom below the crystal.", "The magnetic order is undecided, since the lowest states are too close to rank with confidence.", "In its magnetic order, a distortion strains the crystal by up to 1.0% and shifts atoms by up to 0.02 Å, which is averaged out in the structure that is given."]}, "run_times": {"this_property": ["Our DFT code, r²SCAN single point with Bader charges (8 atoms, 980 k-points, spin-polarised): 75 s on 16 vCPUs (AMD EPYC)."]}}